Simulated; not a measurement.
{"formula": "Ca2Rh4InGa3", "space_group": "P-4m2", "property": "optical response and colour of a metal", "method": {"name": "r²SCAN", "program": "dft", "known_error": "In our tests on 21 metals, its reflectance near 633 nm missed the measured one by 4 percentage points in the median, but by 19 to 28 in copper, TiN and AuAl₂, and in an earlier test by 38 in VN."}, "notes": ["The spectrum is that of independent particles, without local fields or spin–orbit coupling. The free electrons' damping isn't calculated, but taken as 0.1 eV. The transitions between bands are smeared by 0.1 eV, and their lifetimes, which would smooth peaks and dips, are left out.", "A reflectance is a flat surface's at normal incidence, and the colour is that of its mirror reflection in daylight. They and ε are means over polarisations. The film is free-standing and has that mean ε, and the sunlight is AM1.5G. The sphere is far smaller than the wavelength, and a value for a range is a mean over photon energy.", "The lowest plasmon is taken as the first energy at which ε₁ rises through zero with an ε₂ under 2, or under 5 if that zero is sharp. The strongest peak of energy loss can lie far higher. Over 8 eV ε₁ often grazes zero, so the plasmon can be many eV wide, and another zero could have counted. Its energy hasn't been tested against measurement."], "values": {"unscreened_plasma_energy_of_free_electrons_eV": 3.64, "least_unscreened_plasma_energy_over_polarisations_eV": 2.74, "polarisation_of_plasmon_and_onset": "across c", "lowest_plasmon_eV": 12.8, "interband_onset_eV": null, "reflectance_percent": {"450 nm": 54, "550 nm": 60, "633 nm": 62, "650 nm": 62}, "permittivity_at_633_nm": {"ε1": -7.6, "ε2": 17}, "interband_ε2": {"0.5 eV": 105, "0.75 eV": 57, "1 eV": 40, "1.25 eV": 28, "1.5 eV": 24, "2 eV": 16, "3 eV": 8.0, "5 eV": 4.0}, "plasmonic_quality_−ε1/ε2_at_633_nm": 0.46, "colour_CIELAB": {"L*": 82, "a*": 0, "b*": 5, "C*": 5}, "sunlight_absorbed_by_an_opaque_piece_percent": 36, "daylight_through_a_10_nm_film_percent": 29, "width_of_hyperbolic_range_eV": 0.0, "absorption_of_a_small_sphere_in_water_um2_per_um3": {"400 to 700 nm": 23, "700 to 1350 nm": 5.2}, "mean_interband_ε2_from_800_to_2500_nm": 46}, "structure": {"cell": {"a": 4.324, "c": 10.077}, "sites": [["Ca", "2g", 0, 0.5, 0.2306], ["Rh", "1a", 0, 0, 0], ["Rh", "1b", 0.5, 0.5, 0], ["Rh", "2g", 0, 0.5, 0.6401], ["In", "1c", 0.5, 0.5, 0.5], ["Ga", "1d", 0, 0, 0.5], ["Ga", "2g", 0, 0.5, 0.883]], "relaxed_in": "r²SCAN", "starting_structure": "a calculated one from the Alexandria database"}, "ground_state": {"method": "r²SCAN", "program": "dft", "energy_above_hull_meV_per_atom": 30, "magnetic_order": "none"}, "notes_on_the_results": {"notes": ["The free electrons' plasma energy is 3.64 eV (4.0 across c and 2.7 along c). The plasmon is given for light polarised across c, where the crystal conducts best. That polarisation's ε₁ first rises through zero at 4.93 eV, but with an ε₂ of 3.8 that is too damped to count as a plasmon. With such a loss a zero counts only if its width is under a fifth of its energy, and this one's width is 1.76 eV. The lowest zero that is sharp, or has little loss, is the plasmon at 12.80 eV.", "For light polarised across c, the ε₂ of the transitions between bands is already over 1 at 0.3 eV, the lowest energy that is looked at, so no onset is given. A clear window, in which it stays under 1 just above the plasmon, is looked for only where the plasmon lies under 5 eV.", "At 633 nm, depending on the polarisation, it reflects 59% across c and 67% along c, a contrast of 8 points.", "Between 0.5 and 5 eV, a small sphere of it in water absorbs with its most prominent peak at 4.72 eV, where its cross-section for each volume is 85 μm² per μm³ and ε is −0.82 + 4.1i for the polarisation that absorbs most. The sphere's plasmon needs ε₁ near −3.5 and a small ε₂.", "From 6.87 eV to 7.73 eV, ε₁ is negative for one polarisation and positive for another, and that is the widest of several such stretches. But to count as hyperbolic it has to be larger in size than ε₂ in both, and no such range is 0.05 eV wide. Within that stretch it comes nearest at 7.28 eV, where ε is 0.63 + 4.6i across c and −0.58 + 4.1i along c."]}, "run_times": {"this_property": ["r²SCAN single point with independent-particle optics (10 atoms, 294 k-points, 147-point k-mesh for the optics, 157 bands, k·p interpolation between the k-points): 2.8 min on 4 vCPUs (Intel Xeon)."]}}